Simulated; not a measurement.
{"formula": "CaAl2Te4", "space_group": "P4/nbm", "property": "point defect", "of": {"defect": "La on Ca's site"}, "method": {"name": "r²SCAN+rVV10 supercell at one k-point, searched from several starting structures in PBEsol, corrected for its size, and set against HSE06's band edges", "program": "VASP 6.6.1, with our DFT code for the band edges and the permittivity, and pydefect 0.10.1 for the correction"}, "notes": ["Charges from +1 to −1 were calculated, in a supercell of 56 atoms whose images lie 13.2 Å apart. There, at one mean-value k-point, away from Γ, VASP relaxed eleven defect structures with PBEsol, and then, with r²SCAN+rVV10, the best at each charge that the defect held. A relaxation stops, often at its first step in the second functional, once it is predicted to gain under 4 meV more in the first or 8 meV in the second, and that gain is counted. One that runs out of steps may have up to 50 meV left. The size correction (after Kumagai and Oba) uses a static permittivity of 12.2 to 12.9 by axis.", "Only the nearest neighbours are listed, so longer bonds may be left out.", "The remaining notes are on the crystal's structure and ground state.", "The gap in r²SCAN+rVV10 is typically 20 to 30% too narrow, by our tests.", "With spin–orbit coupling a gap in r²SCAN+rVV10 is usually too narrow, so it needn't be nearer the real one than the gap without."], "caution": "Some of these results are doubtful; see the notes after them.", "structure": {"origin_choice": 2, "cell": {"a": 8.08, "c": 6.703}, "sites": [["Ca", "2a", 0.25, 0.25, 0], ["Al", "2c", 0.75, 0.25, 0], ["Al", "2d", 0.75, 0.25, 0.5], ["Te", "8m", 0.0725, 0.9275, 0.2474]], "relaxed_in": "r²SCAN+rVV10", "starting_structure": "a calculated one, made by putting other elements into a structure from the Materials Project or the Crystallography Open Database and relaxing it with the learned potential PET-OMat"}, "values": {"host_band_gap_eV": 1.98, "stable_charges": [1, 0], "further_charges_may_be_stable": true, "transition_levels": [{"charges": "+1/0", "above_valence_band_eV": 1.95, "below_conduction_band_eV": 0.03, "kind": "shallow donor"}], "formation_energy_with_fermi_level_at_valence_band_top_eV": {"+1": -1.22, "0": 0.73}, "formation_energy_with_fermi_level_in_mid_gap_eV": -0.23, "growth_for_these_energies": {"favours_the_defect": "most", "chemical_potentials_from_elements_at_0_K_eV": {"La": -3.6, "Ca": -3.11}, "in_equilibrium_with": ["the phases into which the crystal would decompose, in its place", "solid Al₂Te₃ from the Materials Project", "solid CaTe from the Materials Project", "solid Al₇Te₁₀ from the Materials Project", "solid La₂Te₃ (structure by analogy)"]}}, "ground_state": {"method": "r²SCAN+rVV10", "program": "our DFT code", "energy_above_hull_meV_per_atom": 7, "magnetic_order": "none"}, "notes_on_the_results": {"notes": ["Aligned by the mean electrostatic potential, HSE06's valence-band top lies 0.25 eV below r²SCAN+rVV10's, and its conduction-band bottom 0.05 eV above r²SCAN+rVV10's, whose gap is 1.69 eV with the supercell's settings. These values leave out spin–orbit coupling, which narrows the ground state's gap by 0.12 eV. Unless it is said below, a deep level stays put while those edges move, so its depth changes by that edge's shift.", "The level (+1/0) is shallow: no deeper state of its electron was found by a search that began in PBEsol, and a hydrogen-like model with a calculated band mass of 0.28 free-electron masses binds it by roughly 0.025 eV.", "At a charge of +1, it has 8 Te at 3.40 Å and 4 Al at 4.05 Å, where Ca had 8 Te at 3.41 Å and 4 Al at 4.04 Å.", "These energies put the crystal 7 meV per atom above its competing phases of other formulas, which is within the functional's error, so it is taken as level with them, which narrows the chemical potentials' range or fixes them.", "Where La has a partly filled d or f shell, its levels are less sure, since r²SCAN misplaces such a shell. At a charge of −1 the extra electrons spread widely from each of the search's usual starting structures that settled in PBEsol, whose conduction band lies too low. So four distorted starting structures were relaxed again at a k-point where that band lies 0.14 eV higher. None gave a settled structure with those electrons localised in the gap. A DX centre isn't ruled out.", "With the Fermi level at the valence-band top, the formation energy is 3.43 eV at a charge of −1. By these runs that charge is never stable, and in a larger cell the defect may not keep it.", "With the Fermi level less than 1.22 eV above the valence-band top its energy is below zero, so it would form until it had pushed the Fermi level back."], "on_the_method": {"known_error": "Twenty donors' levels were 0.15 eV from measured ones on average, but the seven deeper than 0.1 eV were 0.4 off and the worst 1.4; formation energies were 0.5 eV off for Schottky and Frenkel pairs, nearly all in halides, and a like calculation of neutral oxygen vacancies was 0.8 eV off."}}, "run_times": {"this_property": ["Our DFT code, r²SCAN single point, 2 runs (14 atoms): 10 s (24 k-points) and 15 s (96 k-points) on 4 vCPUs (AMD EPYC).", "Our DFT code, r²SCAN single point with band energies (14 atoms, 24 k-points, bands at 53 k-points): 12 s on 16 vCPUs (AMD EPYC).", "Our DFT code, r²SCAN single point with band energies (14 atoms, 24 k-points, bands at 28 k-points): 20 s on 4 vCPUs (AMD EPYC).", "Our DFT code, HSE06 single point with band energies (14 atoms, 36 k-points, bands at 1 k-point): 53 s on 16 vCPUs (AMD EPYC).", "Our DFT code, r²SCAN single point with band energies (14 atoms, 54 k-points, bands at 4 k-points): 14 s on 4 vCPUs (Intel Xeon).", "Our DFT code, r²SCAN DFPT Γ-point phonons, permittivity and Born charges with their ground state (14 atoms, 36 k-points, further k-points of its own for the field's response): 1.8 min on 16 vCPUs (Intel Xeon).", "pydefect, finite-size charge corrections, 13 runs: 2 to 4 s each on 4 vCPUs, summing to 37 s.", "Its runs, timed or not, include those on the perfect crystal, and any on an element, but not those behind its hull of competing phases."]}}